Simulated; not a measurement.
{"formula": "Sc5HfN6", "space_group": "C2/m", "property": "optical response and colour of a metal", "method": {"name": "r²SCAN", "program": "dft", "known_error": "In our tests on 21 metals, its reflectance near 633 nm missed the measured one by 4 percentage points in the median, but by 19 to 28 in copper, TiN and AuAl₂, and in an earlier test by 38 in VN."}, "notes": ["The spectrum is that of independent particles, without local fields or spin–orbit coupling. The free electrons' damping isn't calculated, but taken as 0.1 eV. The transitions between bands are smeared by 0.1 eV, and their lifetimes, which would smooth peaks and dips, are left out.", "A reflectance is a flat surface's at normal incidence, and the colour is that of its mirror reflection in daylight. They and ε are means over polarisations. The film is free-standing and has that mean ε, and the sunlight is AM1.5G. The sphere is far smaller than the wavelength, and a value for a range is a mean over photon energy. The dip is the lowest clear local minimum from 390 to 750 nm, and its place is only rough.", "The lowest plasmon is taken as the first energy at which ε₁ rises through zero with an ε₂ under 2, or under 5 if that zero is sharp. The strongest peak of energy loss can lie far higher."], "structure": {"cell": {"a": 5.51, "b": 9.543, "c": 5.509, "beta": 109.48}, "sites": [["Sc", "2a", 0, 0, 0], ["Sc", "4g", 0, 0.3322, 0], ["Sc", "4h", 0, 0.1663, 0.5], ["Hf", "2d", 0, 0.5, 0.5], ["N", "4i", 0.2535, 0, 0.7471], ["N", "8j", 0.247, 0.3354, 0.7477]], "relaxed_in": "r²SCAN", "starting_structure": "a calculated one from the Alexandria database"}, "values": {"unscreened_plasma_energy_of_free_electrons_eV": 4.32, "least_unscreened_plasma_energy_over_polarisations_eV": 4.26, "polarisation_of_plasmon_and_onset": "none, as they are those of the mean ε", "lowest_plasmon_eV": 1.56, "interband_onset_eV": null, "width_of_clear_window_above_plasmon_eV": 0.99, "reflectance_percent": {"450 nm": 27, "550 nm": 17, "633 nm": 10, "650 nm": 8}, "permittivity_at_633_nm": {"ε1": 3.6, "ε2": 0.27}, "dip_in_reflectance": {"wavelength_nm": 750, "reflectance_percent": 1}, "interband_ε2": {"0.5 eV": 1.1, "0.75 eV": 0.31, "1 eV": 0.14, "1.25 eV": 0.08, "1.5 eV": 0.05, "2 eV": 0.02, "3 eV": 5.6, "5 eV": 5.8}, "colour_CIELAB": {"L*": 48, "a*": -5, "b*": -19, "C*": 19}, "sunlight_absorbed_by_an_opaque_piece_percent": 57, "daylight_through_a_10_nm_film_percent": 90, "width_of_hyperbolic_range_eV": 0.0, "absorption_of_a_small_sphere_in_water_um2_per_um3": {"400 to 700 nm": 3.1, "700 to 1350 nm": 26}, "mean_interband_ε2_from_800_to_2500_nm": 0.23}, "ground_state": {"method": "r²SCAN", "program": "dft", "energy_above_hull_meV_per_atom": 0, "magnetic_order": "none"}, "notes_on_the_results": {"notes": ["The free electrons' plasma energy is 4.32 eV (4.4 at 35° from a, 4.3 at 15° from c and 4.3 along b). With the transitions between bands, the lowest plasmon lies at 1.56 eV, where the mean ε₁ rises through zero and ε₂, with the free electrons' part, is 0.53.", "Up to 8 eV, the mean ε₂ of the transitions between bands has a local peak of 6.5 at 3.2 eV. It is already over 1 at 0.3 eV, the lowest energy that is looked at, so no onset is given. But it falls under 1 higher up. Counting only energies below 5 eV, it stays there longest from 0.51 eV, and that stretch ends at 2.55 eV. It stays under 1 from the plasmon up to 2.55 eV, which is a clear window of 0.99 eV.", "Between 0.5 and 5 eV, a small sphere of it in water absorbs with its most prominent peak at 1.32 eV, where its cross-section for each volume is 159 μm² per μm³ and ε is −3.4 + 0.88i. The sphere's plasmon needs ε₁ near −3.5 and a small ε₂."]}, "run_times": {"this_property": ["r²SCAN single point with independent-particle optics (12 atoms, 8×8×8 k-mesh, 75 empty bands): 15 min on 16 vCPUs (AMD EPYC)."]}}